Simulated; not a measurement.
{"formula": "Cu2Si", "space_group": "C2/m", "property": "optical response and colour of a metal", "method": {"name": "r²SCAN", "program": "dft", "known_error": "In our tests on 21 metals, its reflectance near 633 nm missed the measured one by 4 percentage points in the median, but by 19 to 28 in copper, TiN and AuAl₂, and in an earlier test by 38 in VN."}, "notes": ["The spectrum is that of independent particles, without local fields or spin–orbit coupling. The free electrons' damping isn't calculated, but taken as 0.1 eV. The transitions between bands are smeared by 0.1 eV, and their lifetimes, which would smooth peaks and dips, are left out.", "A reflectance is a flat surface's at normal incidence, and the colour is that of its mirror reflection in daylight. They and ε are means over polarisations. The film is free-standing and has that mean ε, and the sunlight is AM1.5G. The sphere is far smaller than the wavelength, and a value for a range is a mean over photon energy.", "r²SCAN puts the filled d bands of Cu too high, so any transitions from them begin too low, in a true metal by some tenths of an eV.", "The lowest plasmon is taken as the first energy at which ε₁ rises through zero with an ε₂ under 2, or under 5 if that zero is sharp. The strongest peak of energy loss can lie far higher. Over 8 eV ε₁ often grazes zero, so the plasmon can be many eV wide, and another zero could have counted. Its energy hasn't been tested against measurement."], "caution": "The crystal's structure or ground state is in some doubt; see the notes after the results.", "values": {"unscreened_plasma_energy_of_free_electrons_eV": 6.34, "least_unscreened_plasma_energy_over_polarisations_eV": 5.53, "polarisation_of_plasmon_and_onset": "in the direction in which the crystal conducts best", "lowest_plasmon_eV": 18.19, "interband_onset_eV": null, "reflectance_percent": {"450 nm": 61, "550 nm": 64, "633 nm": 63, "650 nm": 63}, "permittivity_at_633_nm": {"ε1": -6.0, "ε2": 24}, "interband_ε2": {"0.5 eV": 44, "0.75 eV": 46, "1 eV": 37, "1.25 eV": 36, "1.5 eV": 30, "2 eV": 24, "3 eV": 16, "5 eV": 8.0}, "plasmonic_quality_−ε1/ε2_at_633_nm": 0.25, "colour_CIELAB": {"L*": 83, "a*": 0, "b*": 2, "C*": 2}, "sunlight_absorbed_by_an_opaque_piece_percent": 33, "daylight_through_a_10_nm_film_percent": 18, "width_of_hyperbolic_range_eV": 0.0, "absorption_of_a_small_sphere_in_water_um2_per_um3": {"400 to 700 nm": 13, "700 to 1350 nm": 4.0}, "mean_interband_ε2_from_800_to_2500_nm": 38}, "structure": {"cell": {"a": 9.803, "b": 2.551, "c": 6.426, "beta": 114.29}, "sites": [["Cu", "4i", 0.0581, 0, 0.3097], ["Cu", "4i", 0.36, 0, 0.9691], ["Si", "4i", 0.3374, 0, 0.3353]], "relaxed_in": "r²SCAN", "starting_structure": "a calculated one from the Alexandria database"}, "ground_state": {"method": "r²SCAN", "program": "dft", "energy_above_hull_meV_per_atom": 117, "magnetic_order": "none"}, "notes_on_the_results": {"notes": ["The free electrons' plasma energy is 6.34 eV (6.9 at 10° from a, 6.5 along b and 5.5 at 14° from c). The plasmon is given for light polarised in the direction in which the crystal conducts best. With the transitions between bands, the lowest plasmon lies at 18.19 eV, where that polarisation's ε₁ rises through zero and ε₂, with the free electrons' part, is 0.61.", "For light polarised in the direction in which the crystal conducts best, the ε₂ of the transitions between bands is already over 1 at 0.3 eV, the lowest energy that is looked at, so no onset is given. A clear window, in which it stays under 1 just above the plasmon, is looked for only where the plasmon lies under 5 eV.", "At 633 nm, by axis, ε is −15 + 21i nearly perpendicular to the bc plane, −3.6 + 30i along b and 0.93 + 22i at 5° from c. Depending on the polarisation, the reflectance runs from 55 to 71%, a contrast of 16 points.", "The absorption of a small sphere of it in water has no strong, clear peak between 0.5 and 5 eV, but rises to 66 μm² per μm³ by 5 eV. The sphere's plasmon needs ε₁ near −3.5 and a small ε₂.", "From 2.25 eV to 2.64 eV, ε₁ is negative for one polarisation and positive for another, and that is the widest of several such stretches. But to count as hyperbolic it has to be larger in size than ε₂ in both, and no such range is 0.05 eV wide. Within that stretch it comes nearest at 2.44 eV, where ε is −9.3 + 15i at 12° from a and 2.8 + 22i at 13° from c.", "The remaining notes are on the crystal's structure and ground state.", "Another structure of this formula, one from Alexandria in space group P-62m, lies 20 meV per atom below the crystal."]}, "run_times": {"this_property": ["r²SCAN single point with independent-particle optics (6 atoms, 864 k-points, 68 bands, k·p interpolation between the k-points): 1.8 min on 4 vCPUs (Intel Xeon)."]}}